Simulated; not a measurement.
{"formula": "B6O", "space_group": "R-3m", "property": "band gap", "method": {"name": "HSE06, without phonons or spin–orbit coupling, but for the values that name the coupling", "program": "dft", "known_error": "In our tests on 150 semiconductors to which it gave 1 to 4 eV, HSE06 missed the measured gap by 0.3 eV on average, and was up to about 1 eV too narrow in ionic ones."}, "notes": ["Coordinates of k are in the reciprocal axes of the conventional cell."], "structure": {"cell": {"a": 5.372, "c": 12.28}, "sites": [["B", "18h", 0.1104, 0.8896, 0.3875], ["B", "18h", 0.1581, 0.8419, 0.1404], ["O", "6c", 0, 0, 0.122]], "relaxed_in": "r²SCAN", "starting_structure": "a measured one from the Crystallography Open Database"}, "values": {"band_gap_eV": 2.8, "gap_type": "direct", "valence_top_at": "zone-boundary point k = (0, 0, 1.5)", "conduction_bottom_at": "zone-boundary point k = (0, 0, 1.5)", "least_direct_gap_eV": 2.8, "band_gap_with_spin_orbit_eV": 2.8}, "ground_state": {"method": "r²SCAN", "program": "dft", "energy_above_hull_meV_per_atom": 0, "band_gap_eV": 2.13, "magnetic_order": "none"}, "notes_on_the_results": {"notes": ["Spin–orbit coupling doesn't change the gap in r²SCAN on this structure, and so is taken not to change HSE06's."]}, "run_times": {"this_property": ["HSE06 single point with band energies (14 atoms, 108 k-points, bands at 2 k-points): 25 s on 16 vCPUs (Intel Xeon).", "r²SCAN+SOC single point with band energies (14 atoms, 108 k-points, with a search for the band edges): 9 s on 16 vCPUs (AMD EPYC).", "Together these used 9.1 vCPU-minutes.", "Of these, the runs added for a study of the band edges with spin–orbit coupling used 2.4 vCPU-minutes."]}}